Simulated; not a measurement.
{"material": "amorphous SiO₂/largely crystalline HfO₂ with an oxide layer of 75% Ga and 25% Pr", "family": "dipole layers between amorphous silica and largely crystalline hafnia", "design": {"dopant": "Ga", "codopant": "Pr", "share": 25}, "added_cations_1e14_per_cm2": {"Ga": 5.44, "Pr": 1.81}, "method": "Learned potentials made this structure. NEP89 quenched the two films, and PET-MAD relaxed them, and then, with every mass set to 25 u, melted the middle of the stack at 5000 K, held it at 3200 K for 4.5 ps, cooled it to 1400 K in 9 ps and then to 100 K, and relaxed it. r²SCAN in our DFT code at 500 eV (PAW, Γ point, dipole correction) then relaxed it for up to 12 steps, towards 0.12 eV/Å. Atoms tagged 0 stayed where the potentials put them, and those tagged 2 moved as one body. The undoped stacks' and crystalline oxides' values were calculated beforehand in our DFT code, with the same PAW files. A threshold shift is the vacuum step of a blank, which is the same stack with a layer of HfO₂, less this stack's. The learned potential is poor for open 4f shells, so it melted La in place of Pr, and only the DFT relaxation tells the two apart. There Pr is trivalent, with its 4f electrons held in the core, so their levels are left out of the gap.", "check_against_measurements": "This method missed its check: for six elements, differences between mean shifts were 0.32 V off, where 0.25 was allowed and predicting no change gives 0.44. That supports a large change's direction, and not its size. The other quantities are unchecked. No measured shift was compared for Ga. No measured shift was compared for Pr.", "limits": "There is no silicon channel, gate metal or fixed charge, and the layer was put at the interface by hand. The potentials have no explicit long-range electrostatics. PET-MAD's energies favour large dipoles more than r²SCAN's do, so it probably exaggerates differences between layers. The slab's free faces can set its gap. The melt's height is fixed by an assumed volume for each oxide, which the added thickness mostly repeats.", "note": "This is one small glass. Its step scatters from glass to glass by 0.6 to 1.2 V, depending on the layer, so only the mean of many is a prediction. A state's shares are as our DFT code divides it among the atoms, and another division would give other shares.", "caution": "Some of these results are doubtful; see the notes after them.", "zero_of_the_shifts": "The blank only adds HfO₂ to HfO₂, which should shift nothing, yet its vacuum step lies 0.26 ± 0.05 V from that of the stack with no layer, for an unknown cause. So the zero of these shifts is unsure by about that much, and those from the blank were mostly more negative than the measured ones. This layer's mean shift is negative from the blank and positive from the stack with no layer, so the calculation doesn't show which way it moves a threshold.", "threshold_shift_of_all_cells_V": {"mean": -0.034, "standard_error": 0.068, "cells": 127, "mean_from_the_stack_with_no_layer": 0.227}, "r2SCAN": {"vacuum_step_hafnia_less_silica_eV": -0.753, "slab_gap_eV": 3.905, "highest_filled_state_shares": {"O": 0.95, "Si": 0.0, "Hf": 0.04, "Ga": 0.0, "Pr": 0.0}, "lowest_empty_state_shares": {"O": 0.57, "Si": 0.05, "Hf": 0.17, "Ga": 0.19, "Pr": 0.02}, "threshold_shift_V": -0.661, "largest_force_left_eV_per_angstrom": 0.333, "dopants": {"Ga": {"effective_coordination_number": 3.91, "oxygen_bond_angstrom": 1.848, "share_of_its_oxygens_on_Si": 0.37, "share_of_its_oxygens_on_Hf": 0.53}, "Pr": {"effective_coordination_number": 5.61, "oxygen_bond_angstrom": 2.447, "share_of_its_oxygens_on_Si": 0.64, "share_of_its_oxygens_on_Hf": 0.55}}, "Si_O_Si_bridges": 40, "oxygens_on_one_Si": 16, "O_O_bonds": 0}, "structure_from_the_learned_potentials": {"cell_angstrom": [10.5, 10.5, 28.0], "elements": "O O O O O Si Si O Si Si Si O Si Si O O O Si O Si Si O O Si Si Si O O O O O Si O O O O O O O O Si O O O Si O O O O O O O O Si O O O Si Si O Si Si Si O Si O Si O O O O O Hf O O O Hf O Hf O O O O O O O Hf O O O Hf Hf O O O O Hf O O O O O O Hf Hf O Hf O Hf O O Hf O O Hf Hf O O Hf O Hf O Hf O Hf O Hf O O Hf O Hf O O Hf O O O O O O O Hf Hf O O Ga O O Pr Ga O O Ga O O O Ga Ga O Ga Pr O O", "tags": "10101100000011110010110100110001001100111010000101011100101101001011011021122222121211221221222121211111111222211122211221121112221212122121121111111111111111111111", "positions_angstrom": [[6.411, 8.824, 12.238], [6.463, 9.793, 5.005], [3.091, 5.418, 16.756], [7.145, 3.904, 5.385], [2.244, 0.188, 12.814], [9.34, 0.815, 8.771], [5.062, 9.721, 5.843], [4.737, 3.018, 5.929], [2.286, 0.317, 5.922], [1.471, 7.931, 7.191], [6.609, 5.971, 8.278], [3.157, 4.156, 7.659], [8.573, 6.15, 10.57], [6.2, 1.84, 14.283], [1.204, 8.129, 8.777], [8.262, 6.169, 12.117], [5.326, 6.929, 7.903], [5.747, 4.28, 6.12], [1.516, 4.561, 14.65], [3.699, 2.698, 7.118], [0.182, 8.62, 9.916], [4.601, 1.861, 11.008], [3.79, 0.089, 5.286], [4.842, 3.095, 12.06], [8.681, 3.822, 5.953], [6.807, 9.943, 8.272], [9.936, 10.024, 9.566], [1.195, 9.004, 11.208], [4.597, 8.189, 5.733], [6.177, 4.528, 7.671], [0.676, 4.201, 8.297], [3.606, 1.795, 9.745], [8.748, 3.639, 7.573], [8.982, 10.395, 5.065], [9.578, 7.472, 10.273], [7.115, 6.112, 9.796], [1.889, 9.407, 6.634], [8.011, 6.479, 7.557], [9.76, 2.218, 9.512], [7.71, 0.726, 8.74], [2.163, 4.296, 8.931], [4.516, 2.015, 8.337], [6.199, 2.66, 12.894], [9.978, 0.842, 7.282], [9.97, 1.032, 5.666], [5.452, 10.163, 7.382], [8.366, 7.775, 5.242], [2.491, 2.994, 9.86], [2.732, 6.909, 6.939], [1.545, 7.181, 15.38], [0.962, 0.732, 5.058], [3.655, 8.713, 14.44], [2.61, 0.504, 10.004], [0.642, 5.79, 15.344], [9.45, 2.54, 5.306], [2.49, 1.681, 6.796], [4.875, 7.254, 10.688], [7.912, 9.303, 5.584], [2.55, 10.041, 11.341], [6.259, 9.249, 9.644], [9.066, 6.73, 6.297], [5.432, 8.712, 10.977], [4.341, 6.862, 6.594], [4.889, 5.607, 5.689], [9.16, 1.256, 15.398], [9.337, 5.275, 5.615], [9.72, 3.73, 8.868], [3.585, 3.297, 13.055], [0.046, 7.358, 6.627], [2.51, 5.586, 9.834], [9.322, 4.796, 10.012], [7.828, 9.237, 7.217], [9.669, 9.38, 21.455], [5.524, 4.203, 17.451], [1.746, 5.816, 19.044], [0.282, 0.63, 21.176], [7.001, 7.63, 22.546], [5.85, 2.38, 22.986], [4.41, 2.378, 21.466], [3.041, 9.372, 22.928], [9.383, 2.278, 19.28], [0.597, 5.881, 22.992], [4.217, 0.36, 16.67], [5.85, 5.884, 22.986], [2.341, 1.959, 14.916], [6.523, 0.981, 17.937], [7.002, 4.131, 22.552], [3.04, 5.875, 22.94], [1.528, 0.6, 18.17], [0.283, 4.129, 21.179], [9.667, 2.381, 21.458], [3.002, 7.353, 18.942], [3.004, 0.629, 20.981], [5.53, 4.128, 21.17], [3.041, 2.371, 22.944], [6.275, 8.701, 15.763], [9.668, 5.881, 21.454], [7.617, 1.649, 15.042], [0.598, 2.378, 22.995], [8.324, 8.654, 14.295], [4.226, 7.848, 17.316], [4.067, 2.207, 19.189], [3.219, 2.974, 16.931], [5.148, 2.306, 17.374], [9.848, 4.286, 18.337], [4.121, 9.516, 19.253], [0.344, 9.474, 17.365], [5.531, 7.627, 21.16], [4.413, 5.876, 21.465], [3.007, 7.616, 20.98], [8.289, 2.384, 22.924], [8.446, 7.687, 18.787], [1.401, 10.058, 15.693], [9.216, 0.463, 16.874], [1.75, 7.626, 22.565], [1.748, 4.125, 22.571], [8.258, 4.13, 20.967], [5.489, 0.364, 14.1], [3.48, 3.983, 15.04], [8.257, 0.634, 20.966], [6.998, 0.631, 22.549], [8.23, 3.804, 17.396], [3.276, 0.08, 14.731], [8.289, 9.381, 22.916], [1.414, 2.02, 16.752], [1.164, 3.346, 18.233], [5.478, 9.434, 17.537], [3.005, 4.118, 20.987], [0.599, 9.378, 22.993], [4.414, 9.377, 21.458], [1.466, 8.401, 18.388], [1.75, 0.626, 22.567], [4.36, 5.658, 14.464], [0.286, 7.631, 21.171], [3.008, 4.4, 18.592], [5.85, 9.38, 22.979], [8.29, 5.884, 22.918], [9.4, 5.975, 19.328], [8.26, 7.628, 20.964], [7.052, 9.194, 18.765], [7.207, 6.752, 17.522], [5.528, 0.63, 21.164], [8.306, 0.666, 18.83], [3.568, 7.052, 15.573], [9.36, 3.708, 13.333], [10.442, 5.317, 16.691], [3.077, 0.566, 19.125], [9.573, 9.518, 19.202], [4.04, 9.474, 11.355], [0.657, 2.617, 13.258], [7.871, 7.556, 15.787], [10.239, 2.45, 15.704], [5.221, 2.659, 15.291], [8.63, 5.312, 13.67], [9.805, 0.532, 14.097], [5.121, 4.417, 11.195], [9.354, 8.124, 16.907], [7.037, 5.022, 16.843], [4.086, 5.734, 10.671], [7.511, 5.787, 15.136], [6.554, 9.251, 13.962], [0.091, 8.792, 13.83], [10.062, 6.393, 14.256], [4.299, 5.817, 19.385]]}, "structure_after_r2SCAN": {"cell_angstrom": [10.5, 10.5, 28.0], "elements": "O O O O O Si Si O Si Si Si O Si Si O O O Si O Si Si O O Si Si Si O O O O O Si O O O O O O O O Si O O O Si O O O O O O O O Si O O O Si Si O Si Si Si O Si O Si O O O O O Hf O O O Hf O Hf O O O O O O O Hf O O O Hf Hf O O O O Hf O O O O O O Hf Hf O Hf O Hf O O Hf O O Hf Hf O O Hf O Hf O Hf O Hf O Hf O O Hf O Hf O O Hf O O O O O O O Hf Hf O O Ga O O Pr Ga O O Ga O O O Ga Ga O Ga Pr O O", "tags": "10101100000011110010110100110001001100111010000101011100101101001011011021122222121211221221222121211111111222211122211221121112221212122121121111111111111111111111", "positions_angstrom": [[6.524, 8.957, 12.079], [6.463, 9.793, 5.005], [3.554, 5.657, 16.35], [7.145, 3.904, 5.385], [2.422, 0.243, 12.615], [9.332, 0.827, 8.77], [5.062, 9.721, 5.843], [4.737, 3.018, 5.929], [2.286, 0.317, 5.922], [1.471, 7.931, 7.191], [6.609, 5.971, 8.278], [3.157, 4.156, 7.659], [8.588, 6.186, 10.518], [6.623, 2.099, 13.911], [1.233, 8.143, 8.77], [8.27, 6.218, 12.053], [5.326, 6.929, 7.903], [5.747, 4.28, 6.12], [1.948, 4.773, 14.266], [3.699, 2.698, 7.118], [0.185, 8.634, 9.882], [4.609, 1.748, 10.969], [3.79, 0.089, 5.286], [5.112, 3.15, 11.674], [8.681, 3.822, 5.953], [6.807, 9.943, 8.272], [9.944, 10.04, 9.551], [1.233, 9.027, 11.149], [4.597, 8.189, 5.733], [6.177, 4.528, 7.671], [0.676, 4.201, 8.297], [3.605, 1.775, 9.705], [8.748, 3.639, 7.573], [8.982, 10.395, 5.065], [9.599, 7.488, 10.202], [7.132, 6.157, 9.772], [1.889, 9.407, 6.634], [8.011, 6.479, 7.557], [9.761, 2.227, 9.501], [7.7, 0.725, 8.756], [2.164, 4.288, 8.934], [4.516, 2.015, 8.337], [6.514, 2.823, 12.463], [9.978, 0.842, 7.282], [9.97, 1.032, 5.666], [5.452, 10.163, 7.382], [8.366, 7.775, 5.242], [2.481, 2.976, 9.873], [2.732, 6.909, 6.939], [2.002, 7.395, 14.95], [0.962, 0.732, 5.058], [4.152, 8.963, 14.079], [2.595, 0.491, 9.849], [1.082, 6.012, 14.946], [9.45, 2.54, 5.306], [2.49, 1.681, 6.796], [5.026, 7.09, 10.943], [7.912, 9.303, 5.584], [2.62, 10.028, 11.172], [6.286, 9.102, 9.543], [9.066, 6.73, 6.297], [5.497, 8.623, 10.914], [4.341, 6.862, 6.594], [4.889, 5.607, 5.689], [9.591, 1.556, 15.053], [9.337, 5.275, 5.615], [9.716, 3.738, 8.862], [3.932, 3.675, 12.656], [0.046, 7.358, 6.627], [2.53, 5.562, 9.858], [9.324, 4.828, 9.966], [7.828, 9.237, 7.217], [10.142, 9.651, 21.078], [5.928, 4.442, 17.186], [2.228, 6.062, 18.648], [0.755, 0.901, 20.798], [7.473, 7.9, 22.169], [6.322, 2.651, 22.608], [4.882, 2.649, 21.088], [3.514, 9.642, 22.551], [9.864, 2.532, 18.902], [1.07, 6.151, 22.614], [4.634, 0.604, 16.348], [6.322, 6.154, 22.608], [2.808, 2.182, 14.559], [6.968, 1.23, 17.552], [7.474, 4.401, 22.174], [3.513, 6.146, 22.562], [1.984, 0.867, 17.819], [0.755, 4.399, 20.802], [10.139, 2.651, 21.081], [3.445, 7.611, 18.574], [3.477, 0.899, 20.603], [6.002, 4.399, 20.792], [3.514, 2.641, 22.567], [6.717, 8.94, 15.496], [10.141, 6.151, 21.077], [8.057, 1.959, 14.651], [1.07, 2.648, 22.618], [8.698, 8.903, 13.944], [4.634, 8.129, 16.943], [4.53, 2.467, 18.814], [3.681, 3.222, 16.557], [5.598, 2.544, 16.989], [10.331, 4.548, 17.979], [4.573, 9.779, 18.899], [0.772, 9.741, 17.065], [6.004, 7.897, 20.783], [4.885, 6.147, 21.088], [3.48, 7.887, 20.602], [8.761, 2.655, 22.546], [8.895, 7.951, 18.441], [1.85, 10.248, 15.384], [9.625, 0.723, 16.503], [2.222, 7.896, 22.187], [2.22, 4.396, 22.194], [8.73, 4.401, 20.589], [5.919, 0.624, 13.819], [3.926, 4.268, 14.687], [8.73, 0.905, 20.589], [7.471, 0.902, 22.172], [8.665, 4.081, 17.109], [3.667, 0.282, 14.467], [8.761, 9.652, 22.539], [1.868, 2.298, 16.423], [1.66, 3.608, 17.894], [5.933, 9.687, 17.227], [3.478, 4.389, 20.61], [1.071, 9.649, 22.615], [4.887, 9.647, 21.08], [1.886, 8.654, 18.063], [2.222, 0.897, 22.19], [4.818, 5.918, 14.085], [0.758, 7.902, 20.793], [3.522, 4.658, 18.215], [6.322, 9.651, 22.601], [8.762, 6.155, 22.541], [9.877, 6.249, 18.948], [8.732, 7.899, 20.586], [7.517, 9.484, 18.443], [7.61, 7.037, 17.253], [6.0, 0.901, 20.786], [8.748, 0.939, 18.462], [4.03, 7.312, 15.188], [9.753, 3.877, 13.034], [10.914, 5.549, 16.317], [3.544, 0.836, 18.75], [10.029, 9.798, 18.838], [4.05, 9.361, 11.058], [1.12, 2.804, 12.957], [8.305, 7.797, 15.452], [10.687, 2.726, 15.403], [5.684, 2.973, 14.912], [9.017, 5.437, 13.486], [10.26, 0.828, 13.774], [5.259, 4.218, 10.475], [9.808, 8.383, 16.528], [7.441, 5.295, 16.628], [4.175, 5.632, 10.588], [7.942, 6.009, 14.93], [6.921, 9.487, 13.71], [0.495, 9.034, 13.624], [10.457, 6.595, 13.897], [4.775, 6.108, 19.006]]}, "notes_on_the_results": {"known_limit": "Where our DFT code holds a lanthanide's 4f shell in the core, it uses pslibrary's PAW files with an added f projector. That projector was set by agreement with VASP, so a repeat in VASP isn't wholly independent. "}, "run_times": ["melt and quench of 2 cells with the learned potential PET-MAD, 64 runs (164 atoms): 2,189 to 5,315 s each on 4 vCPUs (AMD EPYC, Intel Xeon).", "r²SCAN relaxation in our DFT code, 127 runs (164 atoms): 112 to 1,288 s each on 16 vCPUs (AMD EPYC, Intel Xeon).", "HSE06 single point in our DFT code, 4 runs (164 atoms): 423 to 804 s each on 16 vCPUs (AMD EPYC, Intel Xeon).", "r²SCAN relaxation in our DFT code (164 atoms): 599 s on 16 vCPUs (AMD EPYC)."]}